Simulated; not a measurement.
{"formula": "Y2Hf2O5Se2", "space_group": "I4/mmm", "property": "dielectric response", "method": {"name": "r²SCAN perturbation theory, at 0 K", "program": "dft", "known_error": "In our tests against measurements, in r²SCAN, electronic permittivities over 5, in transition metals' compounds, were typically 16% too high (12 crystals), and static ones under 20 in those compounds were 13% off (10, mostly measured at room temperature)."}, "notes": ["The indices and the reflectance, at normal incidence, hold well below the gap and above the vibrations, and the polarisability is by Clausius and Mossotti's relation. A single permittivity is a mean over directions, and the single index and the reflectance follow from the mean electronic permittivity. The principal indices are listed lowest first, and the birefringence is their spread.", "Tensors have x along a and y in the plane of a and b, and a Born tensor is that of the atom at its site's listed position, with a row for each direction of the field. An element's sites are numbered in the structure's order.", "The listed frequencies are harmonic, at Γ and transverse, with each degenerate set given once. Stability away from Γ wasn't calculated.", "The values leave out spin–orbit coupling.", "The remaining notes are on the crystal's structure and ground state.", "The gap in r²SCAN is typically 20 to 30% too narrow, by our tests.", "With spin–orbit coupling a gap in r²SCAN is usually too narrow, so it needn't be nearer the real one than the gap without."], "values": {"static_permittivity": 15.5, "electronic_permittivity": 5.24, "ionic_permittivity": 10.3, "refractive_index": 2.29, "principal_refractive_indices": [2.221, 2.322, 2.322], "birefringence": 0.101, "reflectance_below_the_gap": 0.154, "electronic_polarisability_Å3_per_formula_unit": 26.5, "static_permittivity_tensor": [[16.7, 0, 0], [0, 16.7, 0], [0, 0, 13.2]], "electronic_permittivity_tensor": [[5.39, 0, 0], [0, 5.39, 0], [0, 0, 4.93]], "born_charges_e": [{"site": "Y", "mean": 3.62, "tensor": [[3.99, 0, 0], [0, 3.99, 0], [0, 0, 2.89]]}, {"site": "Hf", "mean": 5.55, "tensor": [[5.04, 0, 0], [0, 5.04, 0], [0, 0, 6.55]]}, {"site": "O1", "mean": -2.98, "tensor": [[-0.9, 0, 0], [0, -0.9, 0], [0, 0, -7.15]]}, {"site": "O2", "mean": -2.75, "tensor": [[-1.93, 0, 0], [0, -4.24, 0], [0, 0, -2.07]]}, {"site": "Se", "mean": -2.18, "tensor": [[-2.41, 0, 0], [0, -2.41, 0], [0, 0, -1.72]]}], "infrared_active_frequencies_cm-1": [99, 128, 164, 187, 194, 252, 406, 588, 859], "permittivity_that_each_adds": [0.03, 0.64, 2.9, 0.11, 0.92, 3.6, 0.85, 0.88, 0.34], "other_optical_frequencies_cm-1": [51, 117, 122, 175, 197, 225, 249, 306, 311, 499, 588], "highest_polar_longitudinal_frequency_cm-1": 956}, "structure": {"cell": {"a": 3.944, "c": 24.362}, "sites": [["Y", "4e", 0, 0, 0.3343], ["Hf", "4e", 0, 0, 0.0796], ["O", "2a", 0, 0, 0], ["O", "8g", 0, 0.5, 0.1031], ["Se", "4e", 0, 0, 0.2065]], "relaxed_in": "r²SCAN", "starting_structure": "a calculated one, made by putting other elements into a structure from the Materials Project or the Crystallography Open Database and relaxing it with the learned potential PET-OMat"}, "ground_state": {"method": "r²SCAN", "program": "dft", "energy_above_hull_meV_per_atom": 35, "magnetic_order": "none"}, "notes_on_the_results": {"notes": ["Of the 10.3 that the ions add to the mean permittivity, 3.60 comes from the vibration at 252 cm⁻¹ (kinetic energy 88% O and 12% Hf), 2.89 from that at 164 cm⁻¹ (61% Y and 36% Se) and 0.92 from that at 194 cm⁻¹ (69% Y and 25% Se). The lowest vibration that adds 0.1 or more is at 128 cm⁻¹ (51% Se and 41% Hf), and adds 0.64. The polar vibrations' mean frequency, weighted by what each adds and taken over inverse squares, is 207 cm⁻¹.", "The lowest optical vibration's kinetic energy is 58% Hf, 23% Y and 11% O, and the highest one's 97% O.", "The structure's symmetry forbids piezoelectricity."]}, "run_times": {"this_property": ["r²SCAN DFPT Γ-point phonons, permittivity and Born charges with their ground state (11 atoms, 100 k-points, further k-points of its own for the field's response): 35 s on 16 vCPUs (AMD EPYC)."]}}